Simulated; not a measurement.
{"formula": "Pb3OSeS", "space_group": "P2_1/m", "property": "relaxed structure and formation energy", "method": {"name": "r²SCAN+rVV10", "program": "dft", "known_error": "On layered crystals in our tests, it missed measured formation enthalpies by 0.08 eV per atom and volumes by 1.9% on average. Its competing phases and elements may have used any of our builds. Put on one zero, their energies agreed within 0.13 meV per atom in nine of ten, but about one magnetic run in fifty ended in another state."}, "notes": ["A learned potential took the relaxation's first steps, and DFT finished it. No distortion of lower symmetry was looked for, except any that an order of spins or orbitals brings, so the crystal may be unstable against one.", "The values with spin–orbit coupling rest on a further run, with no atom moved. All the others leave it out. In our tests on four compounds of Pb, formation energies lay 0.12 eV per atom below measured enthalpies on average without the coupling, and 0.03 below with it.", "The hull is built from a list of measured and predicted phases of these elements, in the same method. Most of those were relaxed by a learned potential and then loosely by DFT, which in a few left the potential's cell as it was.", "Without spin–orbit coupling, which lowers free atoms of Tl, Pb, Bi and Po, the cohesive energy is too high.", "A label such as Pb1 counts that element's sites, in the structure's order.", "Our list of phases has no other structure of this formula, so none was compared.", "Without spin–orbit coupling, the gap in r²SCAN+rVV10 of a compound of Pb, Bi or Po can be far wider than the real one, as it is in PbTe and Bi₂Te₃.", "With spin–orbit coupling a gap in r²SCAN+rVV10 is usually too narrow, so it needn't be nearer the real one than the gap without."], "values": {"formation_energy_eV_per_atom": -0.855, "energy_above_hull_meV_per_atom": 16, "cohesive_energy_eV_per_atom": 3.84, "band_gap_eV": 1.1, "gap_is_direct": false, "least_direct_gap_eV": 1.47, "density_g_per_cm3": 8.36, "volume_Å3_per_atom": 24.79, "magnetic_order": "none", "formation_energy_with_spin_orbit_eV_per_atom": -0.744, "band_gap_with_spin_orbit_eV": 0.87, "least_direct_gap_with_spin_orbit_eV": 1.2, "dimensions_of_bonding": 2, "is_polar": false, "nearest_neighbours_Å": {"Pb–O": 2.25, "Pb–S": 2.69, "Pb–Se": 2.93}, "neighbours": {"Pb1": "3 S (1 at 2.69 and 2 at 3.13 Å) and 2 Se at 2.93 Å", "Pb2": "3 O (1 at 2.26 and 2 at 2.45 Å), 1 S at 3.24 Å and 2 Se at 3.24 Å", "Pb3": "1 O at 2.25 Å, 2 S at 2.84 Å and 2 Se at 3.21 Å [1 more Se at 3.74 Å]", "O": "4 Pb (1 at 2.25, 1 at 2.26 and 2 at 2.45 Å)", "Se": "6 Pb (2 at 2.93, 2 at 3.21 and 2 at 3.24 Å)", "S": "6 Pb at 2.69 to 3.24 Å"}, "shortest_distances_of_other_pairs_Å": {"Pb–Pb": 3.6}, "lowest_mixture_of_other_formulas": [{"formula": "PbO", "space_group": "P4/nmm", "share_of_atoms": 0.333, "formation_energy_eV_per_atom": -1.271, "structure_is_from": "the Materials Project"}, {"formula": "PbS", "space_group": "Fm-3m", "share_of_atoms": 0.333, "formation_energy_eV_per_atom": -0.671, "structure_is_from": "the Materials Project"}, {"formula": "PbSe", "space_group": "Fm-3m", "share_of_atoms": 0.333, "formation_energy_eV_per_atom": -0.669, "structure_is_from": "the Materials Project"}], "energy_above_that_mixture_meV_per_atom": 16}, "structure": {"cell": {"a": 8.213, "b": 4.101, "c": 9.14, "beta": 104.93}, "sites": [["Pb", "2e", 0.039, 0.25, 0.2969], ["Pb", "2e", 0.3092, 0.25, 0.9608], ["Pb", "2e", 0.5593, 0.25, 0.36], ["O", "2e", 0.5717, 0.25, 0.1167], ["Se", "2e", 0.7411, 0.25, 0.7793], ["S", "2e", 0.1931, 0.25, 0.5944]], "relaxed_in": "r²SCAN+rVV10", "before_relaxation": {"source": "a calculated one from the Alexandria database", "space_group": "P2_1/m", "cell": {"a": 8.502, "b": 4.154, "c": 9.387, "beta": 103.41}, "sites": [["Pb", "2e", 0.0587, 0.25, 0.3149], ["Pb", "2e", 0.3154, 0.25, 0.9712], ["Pb", "2e", 0.5693, 0.25, 0.3552], ["O", "2e", 0.5746, 0.25, 0.1122], ["Se", "2e", 0.7251, 0.25, 0.763], ["S", "2e", 0.1891, 0.25, 0.6087]]}}, "notes_on_the_results": {"notes": ["Through its 2 Se and 3 S, Pb1 shares edges with 7 Pb, and corners with 11 Pb (Pb–S/Se–Pb 73 to 169°). Through its 3 O, 2 Se and 1 S, Pb2 shares a face with 1 Pb, edges with 7 Pb, and corners with 7 Pb (Pb–S/Se–Pb 73 to 169°). Through its 1 O, 2 Se and 2 S, Pb3 shares a face with 1 Pb, edges with 6 Pb, and corners with 8 Pb (Pb–S/Se–Pb 106 to 154°).", "The strongest bonds, judged by their lengths, form layers, and the shortest contact between those is Pb–S at 3.13 Å.", "The formation energy is relative to fcc Pb, O₂ molecules, trigonal Se and orthorhombic S₈.", "No moments survive from a start with parallel spins.", "The band gap is indirect, from the zone-boundary point k = (0, 0, 0.5) to a point near k = (0, 0.35, 0). The least direct gap lies at Γ. Here k is in the reciprocal axes of the conventional cell."]}, "run_times": {"relaxation_and_ground_state": ["The learned potential PET-MAD, first guess at the structure, which DFT may not use (12 atoms): 10 s on 4 vCPUs (AMD EPYC).", "r²SCAN+rVV10 single point, 2 runs (12 atoms): 9 s (24 k-points) and 17 s (36 k-points, spin-polarised) on 4 vCPUs (Intel Xeon).", "r²SCAN+rVV10 relaxation, 2 runs (12 atoms): 8 s (36 k-points, 10 steps) and 22 s (144 k-points, 3 steps) on 16 vCPUs.", "r²SCAN+rVV10 single point with band energies, 2 runs (12 atoms, 36 k-points): 5 s (bands at 57 k-points) and 19 s (bands at 94 k-points) on 16 vCPUs.", "r²SCAN+rVV10+SOC single point with band energies, 2 runs (12 atoms, 24 k-points): 13 s (bands at 13 k-points) and 19 s (with a search for the band edges over many further k-points) on 16 vCPUs (Intel Xeon).", "Together these used 25 vCPU-minutes."]}}